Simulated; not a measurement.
{"formula": "Y6FeAs2", "space_group": "Pmc2_1", "property": "magnetic ground state among collinear orders", "method": {"name": "r²SCAN", "program": "dft", "known_error": "On metals of V to Ni other than oxides and halides in our tests, it told rightly whether a magnet has a net moment or is an antiferromagnet in 82 of 96, made strong magnets' net moments 14% too large on average, and gave moments to 13 of 22 that have no magnetic order. Its competing phases and elements may have used any of our builds. Put on one zero, their energies agreed within 0.13 meV per atom in nine of ten, but about one magnetic run in fifty ended in another state."}, "notes": ["The moments are spins alone, and a site's is that within a sphere whose radius is about 0.4 of its atom's shortest bond.", "A label such as Y3 counts that element's sites, in the structure's order.", "The polarisation is averaged over about 0.1 eV.", "Moments that are too large can reverse the polarisation's sign, as they do in iron.", "r²SCAN puts the magnetic metals Cr, Fe and Co too low in energy beside many of their compounds, so one that has been made can seem unstable, most of all where that element is among its competing phases.", "In our tests r²SCAN made most magnetic metals' net moments too large, a few by over half. A weak moment can be several times too large, and even a large one may not be real."], "caution": "Some of these results are doubtful; see the notes after them.", "values": {"magnetic_order": "ferrimagnetic", "kind_of_order_is_decided_in_this_method": true, "net_moment_μB_per_formula_unit": 2.42, "magnetisation_T": 0.12, "site_moments_μB": {"Y3": 0.29, "Y1": 0.42, "Y2": 0.4, "Y6": 0.31, "Y4": 0.36, "Y5": 0.31, "Fe": -2.62}, "spin_polarisation_at_fermi_level_percent": 31, "list_of_orders_from_another_structure_or_filling": [{"order": "parallel spins on Fe", "energy_meV_per_magnetic_atom": 0}, {"order": "spins opposed in none of the Fe–Fe pairs at 4.19 Å and 1/3 at 7.89 Å", "energy_meV_per_magnetic_atom": 52}, {"order": "spins opposed in none of the Fe–Fe pairs at 4.19 Å and 2/3 at 7.89 Å", "energy_meV_per_magnetic_atom": 98}, {"order": "parallel spins", "energy_meV_per_magnetic_atom": 147}, {"order": "spins opposed in all of the Fe–Fe pairs at 4.19 Å and none at 7.89 Å", "energy_meV_per_magnetic_atom": 158}]}, "structure": {"cell": {"a": 4.177, "b": 13.653, "c": 7.949}, "sites": [["Y", "2a", 0, 0.0415, 0], ["Y", "2a", 0, 0.2498, 0.372], ["Y", "2a", 0, 0.4552, 0.9885], ["Y", "2b", 0.5, 0.1295, 0.6695], ["Y", "2b", 0.5, 0.2479, 0.0348], ["Y", "2b", 0.5, 0.3731, 0.6584], ["Fe", "2a", 0, 0.2606, 0.7975], ["As", "2b", 0.5, 0.0824, 0.2926], ["As", "2b", 0.5, 0.4168, 0.2826]], "relaxed_in": "r²SCAN", "starting_structure": "a calculated one from the Open Quantum Materials Database"}, "ground_state": {"method": "r²SCAN", "program": "dft", "energy_above_hull_meV_per_atom": 106}, "notes_on_the_results": {"notes": ["By their coarse meshes of k-points, the list's energies can be several meV off.", "The runs in the list of orders had another structure, spin state or filling of the orbitals than the ground state, so their energies don't measure the coupling of its spins.", "The crystal's relaxation began in space group P-62m with 9 atoms in the primitive cell, and didn't keep that symmetry.", "The largest moments, on Fe, are outweighed by an opposed spin that is spread over the other atoms and between them.", "This is the lowest state found from seven collinear starts. The list's distances and energies, per Fe, are from rougher runs with fewer k-points, on the structure to which parallel spins first relaxed. With the two compared states relaxed and with the full k-points, the best other state whose large spins aren't parallel lies 33 meV per Fe higher. The best other state turns over less often than the simplest orders do, as with two layers up and two down, or unevenly, as with one spin in four. Against parallel spins, the lowest of the simplest lies at +116 meV per Fe with the full k-points. The list leaves out further states, from +203 up.", "Parallel spins gain 39 meV per Fe by a distortion that changes the crystal's symmetry, to which an opposed order led, and the comparison allows for that."]}}